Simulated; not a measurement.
{"fragment": "Ru(CH3NC(CH3)NCH2)(Me-amd)", "formula": "RuC8H17N4", "abbreviations": {"Me-amd": "N,N'-dimethylacetamidinate, C4H9N2"}, "face": "CsCl-type RuSi(110)", "about": "Part of a network of reactions for the thermal atomic layer deposition of RuSi on itself. The slab was cut from the crystal at rev-vdW-DF2's lattice (a = 2.931 Å), and is 6.3 Å thick, with its lowest 50% of atoms held and Ru and Si outermost. In rev-vdW-DF2 it had the lowest surface energy of 8 endings of 5 low-index faces that aren't polar, each in its smallest cell, at chemical potentials midway between those of the film's equilibria with its two neighbouring solids. In rev-vdW-DF2's tests of this slab with Cl, CO and an adatom, a finer k-mesh than the energies' moved an energy of adsorption by up to 0.03 eV (1.5%), a wider cell (where the site was the same) by 0.02 eV (1.1%), and more held layers by 0.04 eV (2.2%), where the percentages are of those energies' mean size. The film is taken to be this form of the crystal, though it may grow in another, or be amorphous.", "method": "Plane-wave PAW DFT. rev-vdW-DF2 made the structures and vibrations, from starts that learned potentials proposed, and r²SCAN+rVV10, optB88-vdW and RPBE are single points on those structures. optB88-vdW is close kin to rev-vdW-DF2, so their agreement shows little, and RPBE has no dispersion, so it binds large fragments too weakly. A star marks what is adsorbed. Each fragment is alone in its cell on a clean face, where a film that grows is crowded and rough. Energies are electronic, with no zero-point energy unless they say so. The slab is Ru56Si56, with its lowest 56 atoms held, in a cell of 1.70 nm² by 25 Å, with a dipole correction. Its k-mesh is 2×2 shifted for structures and 3×3 for energies, which are extrapolated from a Gaussian smearing of 0.2 eV. Each energy had a search for lower electronic states. rev-vdW-DF2's also tested for a magnet, and the other methods have spin only where it found one. Free molecules and solids were relaxed in rev-vdW-DF2 too, in cells and meshes of their own, and each method has one cutoff for them and the slab. Atoms count as bonded within 1.22 times the sum of their covalent radii plus 0.1 Å, and hollows of different stacking aren't told apart. Wavenumbers are with the slab held still, so by the reduced mass the stretch of a bond to one of its atoms is too low, by up to about half where that atom is much the lighter.", "search": "The learned potential PET-MAD relaxed 112 starts, which were made by docking it at random sites. It then tried 96 changes to the lowest. Another learned potential relaxed 144 more starts. DFT relaxed 4 of the proposed structures.", "known_errors": ["Against 9 binding energies of H, O and small molecules on Ru, Rh and Ir, derived from measurements, the mean absolute error was 0.33 eV (29% of the mean size) in rev-vdW-DF2, 0.49 (43%) in r²SCAN+rVV10, 0.33 (29%) in optB88-vdW and 0.29 (25%) in RPBE. In rev-vdW-DF2, all of them were too strong. RPBE's error is mostly that of NH₃ and two alkanes, which it binds too weakly or not at all. In rev-vdW-DF2, 7 differences between them of over 0.2 eV (0.61 on average) were 25% off, and 100% had the right sign. So rev-vdW-DF2 missed our pass mark (0.2 eV and 25%, with differences under 50% off and 85% right in sign). Trends between faces are barely tested. No measured case had a halogen, a precursor or a large ligand, or was on Mo or a compound.", "In all 26 whole reactions that were checked against tabulated enthalpies (of metal halides, carbonyls and RuO₄), all four methods put the way from the gaseous precursor to the film too far uphill, by a mean 1.6 to 1.9 eV a molecule (47% to 57% of the mean size). Their spread doesn't show this error, and how it's shared among the steps is unknown.", "A random 75 early fragments were searched again, about three times as hard and from another seed. In rev-vdW-DF2 that found a state over 0.1 eV lower (3% of a mean formation energy) in 6 of them, by at most 0.8 eV. The larger ones among them had had about 50 to 65 starts on PET-MAD, where later ones have 112."], "formation_energy_eV": {"reaction": "Ru(solid) + 8 CH4(g) + 4 NH3(g) → Ru(CH3NC(CH3)NCH2)(Me-amd)* + 13.5 H2(g)", "rev-vdW-DF2": 7.99, "r²SCAN+rVV10": 9.06, "optB88-vdW": 7.79, "RPBE": 12.32, "range": "4.53 eV, 49% of their mean size (1.27 eV without RPBE)", "signs": "agree"}, "in_rev-vdW-DF2": {"bonded": "Ru to 2 Ru and 2 Si; C to 1 Ru; N to 1 Ru (×3)", "bonds_to_the_slab_Å": {"Ru1–Si(s)": [2.29, 2.37], "Ru1–Ru(s)": [2.67, 2.79], "C2–Ru(s)": [2.18], "N5–Ru(s)": [2.12], "N20–Ru(s)": [2.15], "N26–Ru(s)": [2.16]}, "own_bonds_Å": {"Ru1–N5": 2.06, "C2–N5": 1.48, "N5–C6": 1.41, "C6–C7": 1.49, "Ru1–N11": 2.13, "C6–N11": 1.3, "N11–C12": 1.44, "Ru1–N20": 2.11, "C16–N20": 1.48, "N20–C21": 1.41, "C21–C22": 1.51, "C21–N26": 1.32, "N26–C27": 1.47}, "bader_charge_e": -0.84, "bader_charges_e": {"Ru1": 0.07, "C2": 0.12, "N5": -1.0, "C6": 0.96, "C7": 0.01, "N11": -1.15, "C12": 0.36, "C16": 0.3, "N20": -1.01, "C21": 0.9, "C22": 0.02, "N26": -1.07, "C27": 0.31}, "work_function_eV": {"clean": 5.13, "with_it": 3.57}, "d_band_centre_of_the_bonded_atoms_when_clean_eV": -1.32, "largest_move_of_a_slab_atom_Å": 0.28, "wavenumbers_cm-1": "54 63 64 81 90 97 107 112 126 150 156 187 190 202 211 214 228 244 253 281 284 317 350 371 380 413 458 482 520 525 550 556 610 621 649 784 792 900 950 982 990 1003 1005 1065 1068 1080 1088 1089 1096 1110 1126 1132 1137 1241 1244 1346 1348 1373 1382 1391 1400 1404 1410 1415 1416 1427 1428 1433 1442 1445 1463 1490 1619 2896 2900 2907 2915 2934 2941 2954 2969 2977 2980 2984 3004 3006 3010 3020 3046 3056", "poses_and_their_eV_above_it_on_the_structures_mesh": [["Ru to 2 Ru and 2 Si; C to 1 Ru; N to 1 Ru (×3)", 0.0], ["Ru to 2 Ru and 2 Si; C to 1 Ru; N to 1 Ru (×3)", 0.09], ["Ru to 2 Ru and 2 Si; C to 1 Ru; N to 1 Ru (×2)", 0.1], ["Ru to 2 Ru and 2 Si; C to 1 Ru; N to 1 Ru (×2)", 0.17]], "structure_Å": "Ru1 0.00 0.00 1.58; C2 -0.55 -3.04 1.98; H3 -0.11 -3.95 2.42; H4 -1.39 -2.71 2.62; N5 0.48 -1.98 1.92; C6 1.33 -1.72 3.02; C7 2.04 -2.80 3.76; H8 2.48 -3.51 3.04; H9 1.33 -3.36 4.39; H10 2.84 -2.40 4.39; N11 1.33 -0.43 3.19; C12 2.23 0.32 4.03; H13 3.00 0.80 3.39; H14 2.73 -0.30 4.79; H15 1.68 1.13 4.53; C16 -0.99 2.66 2.92; H17 -1.82 3.38 2.99; H18 -0.66 2.39 3.94; H19 -0.15 3.15 2.41; N20 -1.39 1.49 2.12; C21 -2.35 0.65 2.75; C22 -2.19 0.44 4.24; H23 -1.16 0.62 4.56; H24 -2.43 -0.60 4.50; H25 -2.86 1.10 4.82; N26 -3.34 0.09 2.09; C27 -4.27 -0.73 2.88; H28 -4.57 -0.23 3.82; H29 -3.83 -1.71 3.12; H30 -5.18 -0.91 2.29; Si(s) 1.42 0.90 0.03; Si(s) -1.35 -0.99 -0.10; Ru(s) -1.33 1.68 -0.02; Ru(s) 1.25 -1.89 -0.05; Ru(s) -1.17 -3.43 -0.07; Ru(s) -3.64 -0.03 -0.05"}, "run_times": ["a search for a fragment's poses with the learned potential PET-MAD (142 atoms): 1,964 s on 16 vCPUs (Intel Xeon).", "relaxations with a learned potential, and not DFT (142 atoms): 27 s on one shared H100.", "rev-vdW-DF2 relaxation of a slab, 5 runs (112 to 142 atoms): 51 to 1,232 s each on 16 vCPUs (AMD EPYC, Intel Xeon).", "rev-vdW-DF2 single point on a slab, with a search for lower electronic states, 3 runs (112 to 142 atoms): 32 to 483 s each on 16 vCPUs (AMD EPYC).", "r²SCAN+rVV10 single point on a slab, with a search for lower electronic states, 2 runs (112 to 142 atoms): 232 to 324 s each on 16 vCPUs (AMD EPYC).", "optB88-vdW single point on a slab, with a search for lower electronic states, 2 runs (112 to 142 atoms): 64 to 104 s each on 16 vCPUs (AMD EPYC).", "RPBE single point on a slab, with a search for lower electronic states, 2 runs (112 to 142 atoms): 51 to 129 s each on 16 vCPUs (AMD EPYC, Intel Xeon).", "rev-vdW-DF2 force constants of an adsorbate by finite differences in the DFT code, 5 runs (142 atoms): 971 to 1,440 s each on 16 vCPUs (AMD EPYC, Intel Xeon)."]}